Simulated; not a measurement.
{"formula": "Tl2MnSiSe4", "space_group": "I-42m", "property": "Bader charges", "method": {"name": "r²SCAN+rVV10, with Bader's analysis of the density", "program": "our DFT code", "known_error": "In our tests on over 100 crystals, our DFT code's and VASP's mean charges of an element differed by 0.01 e in the median, and by about 0.3 e at most, in perchlorates, where our DFT code's match a calculation with all the electrons."}, "notes": ["A Bader charge is not an oxidation state: in a salt it's usually smaller, and in an alloy it also counts how the atoms share the space.", "Our own script averages the atoms' charges, and gives any maximum of the density on a bond between two like atoms of a non-metal or metalloid to those atoms.", "The values leave out spin–orbit coupling.", "The remaining notes are on the crystal's structure and ground state.", "Without a U, the gap in r²SCAN+rVV10 of a compound with moments on an open d shell can be several times too narrow.", "With spin–orbit coupling a gap in r²SCAN+rVV10 is usually too narrow, so it needn't be nearer the real one than the gap without.", "r²SCAN+rVV10 can choose the wrong magnetic order, or give one to a crystal that really has none."], "caution": "The crystal's structure or ground state is in some doubt; see the notes after the results.", "values": {"mean_charges_e": {"Tl": 0.57, "Mn": 1.12, "Si": 2.17, "Se": -1.11}, "mean_basin_volumes_Å3": {"Tl": 27.1, "Mn": 15.1, "Si": 8.6, "Se": 32.4}}, "structure": {"cell": {"a": 8.006, "c": 6.475}, "sites": [["Tl", "4c", 0, 0.5, 0], ["Mn", "2a", 0, 0, 0], ["Si", "2b", 0, 0, 0.5], ["Se", "8i", 0.1595, 0.1595, 0.281]], "relaxed_in": "r²SCAN+rVV10", "starting_structure": "a calculated one, made by putting other elements into a structure from the Materials Project or the Crystallography Open Database and relaxing it with the learned potential PET-OMat"}, "ground_state": {"method": "r²SCAN+rVV10", "program": "our DFT code", "energy_above_hull_meV_per_atom": 0, "magnetic_order": "antiferromagnetic"}, "notes_on_the_results": {"notes": ["The remaining notes are on the crystal's structure and ground state.", "In its magnetic order, a distortion shifts atoms by up to 0.01 Å, which is averaged out in the structure that is given."]}, "run_times": {"this_property": ["Our DFT code, r²SCAN+rVV10 single point with Bader charges (16 atoms, 108 k-points, spin-polarised): 77 s on 16 vCPUs (Intel Xeon)."]}}